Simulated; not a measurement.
{"formula": "C14H20Se4", "space_group": "P2_1/c", "property": "refractive index and optical absorption", "method": {"name": "r²SCAN+rVV10 by independent particles, moved to HSE06's gap, without excitons, local fields, phonons or spin–orbit coupling", "program": "dft", "known_error": "In our tests on three crystals of molecules or rare-gas atoms the refractive index was 6 to 9% too high, partly because their relaxed cells are denser than the measured ones."}, "notes": ["Local fields, which are strong in a molecule or a molecular ion, would lower the index most along its bonds, and can halve the birefringence.", "The onsets rest on HSE06's gap, which is too narrow in such crystals, and leave out excitons, which lower a real edge and so take back much of that error, or reverse it. In our two tests, that gap lay 0.3 and 0.4 eV above the measured edge of absorption.", "Coordinates of k are in the reciprocal axes of the conventional cell.", "The remaining notes are on the crystal's structure and ground state.", "In a crystal of molecules, the gap in r²SCAN+rVV10 was typically 35 to 45% narrower than by G₀W₀ in our tests."], "values": {"refractive_index_at_long_wavelengths": 1.87, "electronic_permittivity": 3.5, "refractive_index_at_589_nm": 1.92, "refractive_index_at_589_nm_by_polarisation": {"at 36° from a": 1.74, "along b": 1.95, "at 35° from c": 2.07}, "birefringence_at_long_wavelengths": 0.285, "birefringence_at_589_nm": 0.331, "abbe_number": 22, "onset_of_direct_absorption_at_1_per_μm_eV": 4.16, "onset_above_band_gap_eV": 0.05, "onset_of_direct_absorption_at_10_per_μm_eV": 4.47, "direct_absorption_at_589_nm_per_μm": 0, "efficiency_of_an_ideal_solar_cell_0.5_μm_thick_by_direct_absorption_percent": 0.0}, "structure": {"cell": {"a": 4.494, "b": 17.211, "c": 10.164, "beta": 89.75}, "sites": [["C", "4e", 0.0193, 0.1929, 0.5032], ["C", "4e", 0.0368, 0.0758, 0.3575], ["C", "4e", 0.0492, 0.533, 0.6932], ["C", "4e", 0.2179, 0.1319, 0.4416], ["C", "4e", 0.2337, 0.0202, 0.2788], ["C", "4e", 0.4535, 0.6622, 0.6986], ["C", "4e", 0.4115, 0.2041, 0.725], ["H", "4e", 0.0875, 0.7291, 0.0713], ["H", "4e", 0.0951, 0.0717, 0.7506], ["H", "4e", 0.1002, 0.6093, 0.2111], ["H", "4e", 0.0905, 0.0003, 0.8749], ["H", "4e", 0.1178, 0.5428, 0.08], ["H", "4e", 0.1508, 0.6684, 0.9323], ["H", "4e", 0.3363, 0.0997, 0.5183], ["H", "4e", 0.3711, 0.5147, 0.8455], ["H", "4e", 0.3872, 0.054, 0.2173], ["H", "4e", 0.3877, 0.1602, 0.3806], ["Se", "4e", 0.2386, 0.2299, 0.1093], ["Se", "4e", 0.2882, 0.6, 0.5754]], "relaxed_in": "r²SCAN+rVV10", "starting_structure": "a measured one from the Crystallography Open Database"}, "ground_state": {"method": "r²SCAN+rVV10", "program": "dft", "energy_above_hull_meV_per_atom": 239, "magnetic_order": "none"}, "notes_on_the_results": {"notes": ["Every transition is moved up by 0.81 eV, which makes the least direct gap 4.13 eV, as in HSE06. That is also its band gap, to within 0.02 eV.", "The transition across r²SCAN+rVV10's least direct gap, at the zone-boundary point k = (0.5, 0, 0), is forbidden or nearly so: its Kane energy 2|p|²/m is under 0.01 eV. The first transition at that point whose mean Kane energy is 1 eV or more lies 0.91 eV higher.", "Some polarisation reaches 1 per μm at 4.13 eV, and at 4.32 eV all of them do, a spread of 0.18 eV. The first polarisation lies along c and the last at 16° from a, 77° apart.", "Up to 11 eV, the mean ε₂, smoothed by 0.1 eV, has peaks of 4.9 at 5.3 eV, 3.2 at 6.8 eV, 3.3 at 9.7 eV and 3.6 at 10.7 eV.", "The remaining notes are on the crystal's structure and ground state.", "Its volume ends 5% smaller than in the measured structure from which it began. The calculation leaves out thermal and zero-point expansion."]}, "run_times": {"this_property": ["HSE06 single point with band energies (76 atoms, 10 k-points, bands at 7 k-points): 78 s on 32 vCPUs (Intel Xeon).", "r²SCAN+rVV10 single point with independent-particle optics (76 atoms, 24 k-points, 12-point k-mesh for the optics, 327 bands, k·p interpolation between the k-points): 37 s on 16 vCPUs (AMD EPYC).", "r²SCAN+rVV10 single point with independent-particle optics (76 atoms, 24 k-points, 1 k-point for the optics, 107 empty bands): 70 s on 16 vCPUs (Intel Xeon).", "Together these used 70 vCPU-minutes."]}}